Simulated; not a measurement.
{"formula": "FeTa2S6", "space_group": "Cm", "property": "effective masses", "method": {"name": "r²SCAN+rVV10 without spin–orbit coupling or phonons, as the bare bands' conductivity masses, averaged over each edge's carriers at 300 K", "program": "The DFT code and BoltzTraP2 26.3.1", "known_error": "We have no test on the edges of a gap that may lie between d levels, whose masses depend strongly on the functional."}, "notes": ["The layers lie in the ab plane.", "A carrier's mass is the harmonic mean over directions.", "The distance to the next band is the least at one k-point, among the states within 0.1 eV of the edge.", "Spin–orbit coupling on its heavy atoms can change the masses markedly.", "Coordinates of k are in the reciprocal axes of the conventional cell.", "The remaining notes are on the crystal's structure and ground state.", "The gap in r²SCAN+rVV10 is typically 20 to 30% too narrow, by our tests."], "caution": "Some of these results are doubtful; see the notes after them.", "values": {"electron_mass_mₑ": 1.9, "electron_masses_by_direction_mₑ": {"along a": 1.2, "along b": 1.9, "normal to the ab plane": 4.3}, "electron_mass_within_layers_mₑ": 1.5, "electron_density_of_states_mass_mₑ": 3.7, "effective_density_of_conduction_states_at_300_K_per_cm3": 1.8e+20, "conduction_bottom_at": "near k = (0.56, 0, −0.21)", "distance_to_the_next_conduction_band_eV": 0.0, "hole_mass_mₑ": 2.9, "hole_masses_by_direction_mₑ": {"along a": 1.8, "along b": 2.4, "normal to the ab plane": 17}, "hole_mass_within_layers_mₑ": 2.1, "hole_density_of_states_mass_mₑ": 6.2, "effective_density_of_valence_states_at_300_K_per_cm3": 3.9e+20, "valence_top_at": "Γ", "distance_to_the_next_valence_band_eV": 0.0}, "structure": {"cell": {"a": 5.59, "b": 9.678, "c": 6.384, "beta": 106.78}, "sites": [["Fe", "2a", 0, 0, 0], ["Ta", "4b", -0.0003, 0.3333, 0.0004], ["S", "2a", 0.6031, 0, 0.7535], ["S", "2a", 0.7646, 0, 0.2456], ["S", "4b", 0.0765, 0.1582, 0.754], ["S", "4b", 0.2392, 0.1582, 0.2468]], "relaxed_in": "r²SCAN+rVV10", "starting_structure": "a calculated one, made by putting other elements into a structure from the Materials Project or the Crystallography Open Database and relaxing it with the learned potential PET-OMat"}, "ground_state": {"method": "r²SCAN+rVV10", "program": "dft", "energy_above_hull_meV_per_atom": 42, "magnetic_order": "none"}, "notes_on_the_results": {"notes": ["With spin–orbit coupling the valence top is at a point near k = (0.03, 0, −0.18), so the holes' masses may differ from these."]}, "run_times": {"this_property": ["r²SCAN+rVV10 single point with band energies, 5 runs (9 atoms, 63 k-points): from 9 s (bands at 107 k-points) to 16 s (bands at 320 k-points) on 16 vCPUs (AMD EPYC), summing to 67 s.", "r²SCAN+rVV10 single point with band energies (9 atoms, 63 k-points, bands at 1 k-point): 10 s on 4 vCPUs (AMD EPYC).", "BoltzTraP2, band interpolation and Boltzmann transport (9 atoms, 7 bands, 617 irreducible k-points): 14 s on 4 vCPUs (Intel Xeon).", "Together these used 19 vCPU-minutes."]}}